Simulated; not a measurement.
{"formula": "La11V12O36", "space_group": "P1", "property": "relaxed structure and formation energy", "method": {"name": "r²SCAN+U (U = 1 eV on V)", "program": "dft", "known_error": "On oxides and halides with a U in our tests, it missed measured formation enthalpies by 0.03 eV per atom and volumes by 1% on average. Its competing phases and elements may have used any of our builds. Put on one zero, their energies agreed within 0.13 meV per atom in nine of ten, but about one magnetic run in fifty ended in another state."}, "notes": ["A learned potential took the relaxation's first steps, and DFT finished it. No distortion of lower symmetry was looked for, except any that an order of spins or orbitals brings, so the crystal may be unstable against one.", "The hull is built from a list of measured and predicted phases of these elements, in the same method. Most of those were relaxed by a learned potential and then loosely by DFT, which in a few left the potential's cell as it was.", "The energies of the metals with a U, and of O₂, F₂ and Cl₂, each have a shift that is fitted to measured formation enthalpies.", "A label such as La1 counts that element's sites, in the structure's order.", "The formation energy is relative to double hcp La, V's fitted energy and O₂'s fitted energy.", "Our list of phases has no other structure of this formula, so none was compared.", "The relaxed crystal is itself among the listed phases, one from the Materials Project.", "In our tests on oxides, the gap in r²SCAN with a U missed measured ones by 0.5 eV on average, and was about as often too wide as too narrow.", "r²SCAN+U can choose the wrong magnetic order, or give one to a crystal that really has none."], "caution": "Some of these results are doubtful; see the notes after them.", "structure": {"cell": {"a": 7.846, "b": 9.544, "c": 10.988, "alpha": 73.77, "beta": 90.43, "gamma": 65.93}, "sites": [["La", "1a", 0, 0, 0], ["La", "1a", 0.0145, 0.987, 0.5165], ["La", "1a", 0.1577, 0.6688, 0.336], ["La", "1a", 0.3232, 0.3419, 0.6681], ["La", "1a", 0.3514, 0.328, 0.1791], ["La", "1a", 0.4929, 0.9961, 0.0047], ["La", "1a", 0.51, 0.99, 0.5182], ["La", "1a", 0.6641, 0.6681, 0.3332], ["La", "1a", 0.6892, 0.6513, 0.8475], ["La", "1a", 0.8295, 0.335, 0.6707], ["La", "1a", 0.8472, 0.321, 0.1816], ["V", "1a", 0.0867, 0.3301, 0.4233], ["V", "1a", 0.0962, 0.3304, 0.9228], ["V", "1a", 0.256, 0.9945, 0.2599], ["V", "1a", 0.2573, 0.9824, 0.7596], ["V", "1a", 0.4183, 0.6624, 0.5973], ["V", "1a", 0.42, 0.6592, 0.0887], ["V", "1a", 0.5842, 0.3316, 0.9248], ["V", "1a", 0.5874, 0.3286, 0.4277], ["V", "1a", 0.7536, 0.995, 0.2596], ["V", "1a", 0.7589, 0.9898, 0.7623], ["V", "1a", 0.9204, 0.6632, 0.5955], ["V", "1a", 0.9279, 0.6648, 0.0838], ["O", "1a", -0.0096, 1.0157, 0.2841], ["O", "1a", -0.0062, 0.5032, 0.7649], ["O", "1a", 0.1699, 0.1374, 0.0802], ["O", "1a", 0.1848, 0.6444, 0.5674], ["O", "1a", 0.1952, 0.1858, 0.3177], ["O", "1a", 0.1955, 0.6153, 0.1139], ["O", "1a", 0.1954, 0.1792, 0.8187], ["O", "1a", 0.2173, 0.1394, 0.5853], ["O", "1a", 0.2997, 0.8679, 0.9396], ["O", "1a", 0.3138, 0.8224, 0.6941], ["O", "1a", 0.307, 0.3794, 0.4168], ["O", "1a", 0.3236, 0.8033, 0.1999], ["O", "1a", 0.3271, 0.3271, 0.9432], ["O", "1a", 0.3359, 0.8526, 0.4391], ["O", "1a", 0.5182, 0.4656, 0.7455], ["O", "1a", 0.5201, 0.9722, 0.2356], ["O", "1a", 0.5281, 0.9492, 0.7743], ["O", "1a", 0.5433, 0.5142, 0.4899], ["O", "1a", 0.5404, 0.5081, 0.9932], ["O", "1a", 0.5535, 0.4679, 0.2502], ["O", "1a", 0.6225, 0.1874, 0.6056], ["O", "1a", 0.6265, 0.1469, 0.3626], ["O", "1a", 0.6522, 0.7025, 0.0847], ["O", "1a", 0.6605, 0.1349, 0.8689], ["O", "1a", 0.6553, 0.6827, 0.6154], ["O", "1a", 0.6684, 0.185, 0.1045], ["O", "1a", 0.8375, 0.8064, 0.4151], ["O", "1a", 0.8407, 0.858, 0.6487], ["O", "1a", 0.8563, 0.3085, 0.9092], ["O", "1a", 0.8687, 0.2772, 0.4351], ["O", "1a", 0.8703, 0.8027, 0.9258], ["O", "1a", 0.8814, 0.8416, 0.1567], ["O", "1a", 0.9596, 0.5215, 0.2591], ["O", "1a", 0.9797, 0.472, 0.0271], ["O", "1a", 0.9816, 0.04, 0.7484], ["O", "1a", 0.978, 0.4787, 0.5245]], "relaxed_in": "r²SCAN+U (U = 1 eV on V)", "before_relaxation": {"source": "a calculated one from the Materials Project", "space_group": "P1", "cell": {"a": 7.91, "b": 9.663, "c": 11.156, "alpha": 73.38, "beta": 89.89, "gamma": 66.13}, "sites": [["La", "1a", 0, 0, 0], ["La", "1a", 0.0314, 0.975, 0.5252], ["La", "1a", 0.1561, 0.661, 0.3393], ["La", "1a", 0.3271, 0.3345, 0.6735], ["La", "1a", 0.3677, 0.3143, 0.1858], ["La", "1a", 0.4934, 0.9926, 0.0063], ["La", "1a", 0.525, 0.9733, 0.5283], ["La", "1a", 0.66, 0.6647, 0.3341], ["La", "1a", 0.7099, 0.6408, 0.8546], ["La", "1a", 0.8296, 0.3272, 0.6759], ["La", "1a", 0.8612, 0.3092, 0.1917], ["V", "1a", 0.0961, 0.3196, 0.431], ["V", "1a", 0.101, 0.3244, 0.9282], ["V", "1a", 0.2622, 0.9869, 0.2641], ["V", "1a", 0.2664, 0.9737, 0.7656], ["V", "1a", 0.4274, 0.6518, 0.6018], ["V", "1a", 0.4267, 0.6527, 0.094], ["V", "1a", 0.5904, 0.3255, 0.9316], ["V", "1a", 0.5961, 0.3178, 0.434], ["V", "1a", 0.762, 0.9857, 0.2652], ["V", "1a", 0.7648, 0.9835, 0.7663], ["V", "1a", 0.9305, 0.6517, 0.6001], ["V", "1a", 0.9358, 0.6559, 0.0911], ["O", "1a", 0.0089, 0.9966, 0.3008], ["O", "1a", 0.0214, 0.4991, 0.7724], ["O", "1a", 0.1606, 0.1276, 0.0828], ["O", "1a", 0.1838, 0.6463, 0.5625], ["O", "1a", 0.1932, 0.1926, 0.3127], ["O", "1a", 0.1991, 0.6029, 0.1207], ["O", "1a", 0.2213, 0.1628, 0.8256], ["O", "1a", 0.2277, 0.1208, 0.5889], ["O", "1a", 0.3077, 0.8556, 0.9466], ["O", "1a", 0.3162, 0.812, 0.6971], ["O", "1a", 0.3212, 0.369, 0.4271], ["O", "1a", 0.3312, 0.7842, 0.2115], ["O", "1a", 0.3601, 0.3031, 0.9696], ["O", "1a", 0.362, 0.8497, 0.444], ["O", "1a", 0.5156, 0.4452, 0.7525], ["O", "1a", 0.5165, 0.9743, 0.2294], ["O", "1a", 0.537, 0.9317, 0.7756], ["O", "1a", 0.5495, 0.5083, 0.4956], ["O", "1a", 0.5513, 0.4966, 0.9914], ["O", "1a", 0.5591, 0.4564, 0.2499], ["O", "1a", 0.6346, 0.1788, 0.6167], ["O", "1a", 0.6414, 0.1297, 0.3693], ["O", "1a", 0.6594, 0.6976, 0.0903], ["O", "1a", 0.6676, 0.127, 0.8811], ["O", "1a", 0.6733, 0.6608, 0.6339], ["O", "1a", 0.699, 0.1796, 0.1109], ["O", "1a", 0.8283, 0.7887, 0.4174], ["O", "1a", 0.8459, 0.8584, 0.6452], ["O", "1a", 0.8509, 0.308, 0.9004], ["O", "1a", 0.8721, 0.2683, 0.4395], ["O", "1a", 0.8736, 0.7973, 0.9273], ["O", "1a", 0.8853, 0.8409, 0.1591], ["O", "1a", 0.9614, 0.5225, 0.2713], ["O", "1a", 0.9762, 0.469, 0.0366], ["O", "1a", 0.9933, 0.0349, 0.7576], ["O", "1a", 0.9996, 0.452, 0.5444]]}}, "values": {"formation_energy_eV_per_atom": -3.213, "energy_above_hull_meV_per_atom": 12, "band_gap_eV": 0.46, "density_g_per_cm3": 6.31, "volume_Å3_per_atom": 12.11, "magnetic_order": "antiferromagnetic", "kind_of_order_is_decided_in_this_method": true, "net_moment_μB_per_formula_unit": 0.0, "dimensions_of_bonding": 3, "is_polar": true, "nearest_neighbours_Å": {"V–O": 1.76, "La–O": 2.37}, "neighbours": {"La1, La5, La7 and La8": "9 O at 2.37 to 2.97 Å [more O from 3.00 Å]", "La2, La4 and La11": "10 O at 2.41 to 3.03 Å [more O from 3.16 Å]", "La3 and La9": "11 O at 2.40 to 3.10 Å [1 more O at 3.23 to 3.27 Å]", "La6": "12 O at 2.44 to 3.10 Å [distorted LaO₁₂ cuboctahedron]", "La10": "10 O at 2.43 to 2.90 Å [2 more O at 3.15 to 3.16 Å]", "V1, V3, V5, V6, V7, V8, V9, V10 and V11": "6 O at 1.94 to 2.07 Å [VO₆ octahedron, angles 85 to 99°]", "V2, V4 and V12": "6 O at 1.76 to 2.04 Å [VO₆ octahedron, uneven bonds, angles 84 to 101°]", "O1, O4, O15, O16, O18, O22, O24, O25 and O32": "2 V at 1.94 to 2.04 Å (153 to 162° apart) and 3 La (2 at 2.39 to 2.63 and 1 at 2.86 to 3.04 Å)", "O2, O3, O5, O7, O11, O12, O17, O20, O23, O30, O33, O34 and O35": "2 V at 1.92 to 2.06 Å (153 to 172° apart) and 3 La at 2.40 to 2.93 Å", "O6, O9 and O28": "2 V at 1.92 to 2.04 Å (151 to 157° apart) and 2 La at 2.37 to 2.62 Å", "O8, O21 and O36": "2 V at 1.97 to 2.04 Å (156 to 161° apart) and 3 La (1 at 2.41 to 2.43 and 2 at 2.73 to 2.81 Å)", "O10, O13 and O31": "2 V (1 at 1.76 to 1.81 and 1 at 2.01 to 2.05 Å) (166 to 168° apart) and 3 La at 2.60 to 3.07 Å", "O14 and O26": "2 V at 1.98 to 2.00 Å (164° apart) and 4 La (2 at 2.53 to 2.59 and 2 at 2.93 to 3.08 Å)", "O19": "2 V at 1.94 and 1.96 Å (157° apart) and 2 La at 2.43 and 2.76 Å", "O27 and O29": "2 V at 1.97 to 2.07 Å (163 to 164° apart) and 4 La at 2.55 to 3.03 Å"}, "shortest_distances_of_other_pairs_Å": {"La–V": 3.25, "V–V": 3.75, "La–La": 3.83}, "lowest_mixture_of_other_formulas": [{"formula": "LaVO3", "space_group": "Pnma", "share_of_atoms": 0.805, "formation_energy_eV_per_atom": -3.264}, {"formula": "LaVO4", "space_group": "I4_1/amd", "share_of_atoms": 0.152, "formation_energy_eV_per_atom": -3.215, "structure_is_from": "the Materials Project"}, {"formula": "V2O3", "space_group": "C2/c", "share_of_atoms": 0.042, "formation_energy_eV_per_atom": -2.517, "structure_is_from": "the Materials Project"}], "energy_above_that_mixture_meV_per_atom": 12}, "notes_on_the_results": {"notes": ["Through its 9 to 12 O, each La shares faces with 1 to 6 La and 2 to 8 V, edges with 0 to 4 La and 0 to 6 V, and corners with 6 to 8 La. Through its 6 O, each V shares faces with 2 to 6 La, edges with 1 to 6 La, and corners with 6 V (V–O–V 151 to 172°).", "The LaVO₄ in the mixture lies 10 meV per atom below a measured form, which is in space group P2_1/c (COD 2300278).", "Occupations of the d shells' natural orbitals, out of 1 for each spin, with U = 1 eV on V: V1, majority 0.96, 0.93, 0.28, 0.22, 0.18 and minority 0.24, 0.21, 0.12, 0.09, 0.08; V2, majority 0.97, 0.34, 0.29, 0.28, 0.27 and minority 0.30, 0.27, 0.20, 0.17, 0.12; V3, majority 0.95 × 2, 0.28, 0.22, 0.18 and minority 0.23, 0.21, 0.11, 0.09 × 2; V4, majority 0.98, 0.36, 0.33, 0.29, 0.27 and minority 0.29, 0.26, 0.17, 0.16, 0.11. Other sites are left out.", "The electrons with a U may settle in several states, and this is the lowest that a search found in this cell.", "Whether the band gap is direct is left open, since the calculated cell, of 118 atoms, is nearly 12 copies of a smaller one, whose bands it folds together."]}, "run_times": {"relaxation_and_ground_state": ["The learned potential PET-OMat, first guess at the structure, which DFT may not use (59 atoms): 15 s on 4 vCPUs (AMD EPYC).", "r²SCAN+U single point, 2 runs (59 atoms, 18 k-points, spin-polarised): 6.5 to 7.6 min each on 4 vCPUs.", "r²SCAN+U single point, 71 runs: from 47 s (118 atoms, 4 k-points, spin-polarised, light settings) to 7.6 min (59 atoms, 60 k-points, spin-polarised) on 16 vCPUs, summing to 4.9 h.", "r²SCAN+U single point (59 atoms, 60 k-points, spin-polarised): 12 s on one H100 GPU.", "r²SCAN+U single point (118 atoms, 30 k-points, spin-polarised): 9.3 min on 32 vCPUs (AMD EPYC).", "r²SCAN+U search for the lowest filling of the orbitals, 2 runs (spin-polarised, light settings): 3.0 min (118 atoms, 4 k-points) and 6.0 min (59 atoms, 6 k-points) on 16 vCPUs (AMD EPYC).", "r²SCAN+U relaxation (59 atoms, 60 k-points, spin-polarised, 24 steps): 66 s on one H100 GPU.", "r²SCAN+U relaxation, 6 runs (spin-polarised): from 8.7 min (59 atoms, 36 k-points, 9 steps) to 23 min (118 atoms, 18 k-points, 9 steps) on 16 vCPUs (AMD EPYC), summing to 84 min.", "r²SCAN+U single point with band energies, 2 runs (118 atoms, 30 k-points, spin-polarised): 18 min (bands at 45 k-points) and 27 min (bands at 82 k-points) on 16 vCPUs (AMD EPYC).", "Together these used 121 vCPU-hours and 79 s of an H100."]}}